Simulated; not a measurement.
{"formula": "NdBO3", "space_group": "P-1", "property": "Bader charges", "method": {"name": "r²SCAN, with Bader's analysis of the density", "program": "our DFT code", "known_error": "In our tests on ten compounds of lanthanides with 4f in the core, our DFT code's charge on the lanthanide was 0.03 to 0.08 e higher than VASP's, and no other element's differed by more."}, "notes": ["A Bader charge is not an oxidation state: in a salt it's usually smaller, and in an alloy it also counts how the atoms share the space.", "Our own script averages the atoms' charges, and gives any maximum of the density on a bond between two like atoms of a non-metal or metalloid to those atoms.", "The remaining notes are on the crystal's structure and ground state.", "A real form can lie above another if it is made at high pressure or temperature. DFT can also misrank two forms, as r²SCAN puts rutile above anatase, and hcp Co above bcc.", "Nd is calculated as trivalent, with its 4f electrons held in the core, so their moment and levels are left out. Its PAW file is pslibrary's, regenerated with an added f projector that was set by agreement with VASP.", "The gap in r²SCAN is usually too narrow, but the 4f levels that are left out, above all Pr's and Tb's, can really lie inside a wide gap, and make the real one narrower still."], "values": {"mean_charges_e": {"Nd": 2.3, "B": 2.41, "O": -1.57}, "mean_basin_volumes_Å3": {"Nd": 16.0, "B": 1.6, "O": 14.5}}, "structure": {"cell": {"a": 6.313, "b": 6.576, "c": 6.576, "alpha": 93.77, "beta": 107.98, "gamma": 107.18}, "sites": [["Nd", "2i", 0.0627, 0.3475, 0.2711], ["Nd", "2i", 0.4365, 0.215, 0.8093], ["B", "2i", 0.0233, 0.7864, 0.2423], ["B", "2i", 0.4954, 0.2742, 0.2745], ["O", "2i", 0.0265, 0.0268, 0.767], ["O", "2i", 0.0877, 0.3601, 0.6469], ["O", "2i", 0.1481, 0.7171, 0.1301], ["O", "2i", 0.3753, 0.8308, 0.799], ["O", "2i", 0.3794, 0.3843, 0.1284], ["O", "2i", 0.4629, 0.2705, 0.4684]], "relaxed_in": "r²SCAN", "starting_structure": "a measured one from the Crystallography Open Database"}, "ground_state": {"method": "r²SCAN", "program": "our DFT code", "energy_above_hull_meV_per_atom": 6, "magnetic_order_without_4f_moments": "none"}, "notes_on_the_results": {"notes": ["The remaining notes are on the crystal's structure and ground state.", "The crystal lies 6 meV per atom above another structure of this formula, a measured one (COD 7209470) in space group Pnma."]}, "run_times": {"this_property": ["Our DFT code, r²SCAN single point with Bader charges (20 atoms, 180 k-points): 21 s on 16 vCPUs (AMD EPYC)."]}}